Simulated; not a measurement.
{"material": "amorphous SiO₂/largely crystalline HfO₂ with an oxide layer of 75% Mo and 25% Ti", "family": "dipole layers between amorphous silica and largely crystalline hafnia", "design": {"dopant": "Mo", "codopant": "Ti", "share": 25}, "added_cations_1e14_per_cm2": {"Mo": 5.44, "Ti": 1.81}, "method": "Learned potentials made this structure. NEP89 quenched the two films, and PET-MAD relaxed them, and then, with every mass set to 25 u, melted the middle of the stack at 5000 K, held it at 3200 K for 4.5 ps, cooled it to 1400 K in 9 ps and then to 100 K, and relaxed it. r²SCAN at 500 eV (PAW, Γ point, dipole correction) then relaxed it for up to 12 steps, towards 0.12 eV/Å. Atoms tagged 0 stayed where the potentials put them, and those tagged 2 moved as one body. The undoped stacks' and crystalline oxides' values were calculated beforehand in the DFT code, with the same PAW files. A threshold shift is the vacuum step of a blank, which is the same stack with a layer of HfO₂, less this stack's.", "check_against_measurements": "This method missed its check: for six elements, differences between mean shifts were 0.32 V off, where 0.25 was allowed and predicting no change gives 0.44. That supports a large change's direction, and not its size. The other quantities are unchecked. No measured shift was compared for Mo. Measured with Ti alone, in other stacks: about +0.25 V for 1 nm of its oxide (Maeng et al., Applied Physics Letters 96, 082905, 2010).", "limits": "There is no silicon channel, gate metal or fixed charge, and the layer was put at the interface by hand. The potentials have no explicit long-range electrostatics. PET-MAD's energies favour large dipoles more than r²SCAN's do, so it probably exaggerates differences between layers. The slab's free faces can set its gap. The melt's height is fixed by an assumed volume for each oxide, which the added thickness mostly repeats.", "note": "This is one small glass. Its step scatters from glass to glass by 0.6 to 1.2 V, depending on the layer, so only the mean of many is a prediction. A state's shares are as the DFT code divides it among the atoms, and another division would give other shares.", "zero_of_the_shifts": "The blank only adds HfO₂ to HfO₂, which should shift nothing, yet its vacuum step lies 0.26 ± 0.05 V from that of the stack with no layer, for an unknown cause. So the zero of these shifts is unsure by about that much, and those from the blank were mostly more negative than the measured ones.", "threshold_shift_of_all_cells_V": {"mean": -0.298, "standard_error": 0.073, "cells": 119, "mean_from_the_stack_with_no_layer": -0.015}, "r2SCAN": {"vacuum_step_hafnia_less_silica_eV": -1.299, "slab_gap_eV": 2.899, "highest_filled_state_shares": {"O": 0.95, "Si": 0.0, "Hf": 0.04, "Ti": 0.0, "Mo": 0.0}, "lowest_empty_state_shares": {"O": 0.36, "Si": 0.03, "Hf": 0.0, "Ti": 0.0, "Mo": 0.61}, "threshold_shift_V": 0.032, "largest_force_left_eV_per_angstrom": 0.042, "dopants": {"Mo": {"effective_coordination_number": 3.94, "oxygen_bond_angstrom": 1.788, "share_of_its_oxygens_on_Si": 0.24, "share_of_its_oxygens_on_Hf": 0.32}, "Ti": {"effective_coordination_number": 5.62, "oxygen_bond_angstrom": 1.973, "share_of_its_oxygens_on_Si": 0.08, "share_of_its_oxygens_on_Hf": 0.54}}, "Si_O_Si_bridges": 44, "oxygens_on_one_Si": 8, "O_O_bonds": 0}, "structure_from_the_learned_potentials": {"cell_angstrom": [10.5, 10.5, 30.0], "elements": "O O Si O O O O O O Si Si O Si Si Si O O O Si O O O Si O O O Si Si O O Si O O O Si O Si O O Si O O O O O Si O Si O Si Si O O Si Si Si O O O O O Si O O O O Si Si O O O O Hf O O Hf Hf O O Hf O O O Hf O O O O O O O O O Hf O O O Hf Hf O O Hf O Hf O O Hf O Hf O Hf O O O Hf O Hf Hf O O O O O Hf Hf O Hf Hf Hf Hf O O O O O O Hf O O O O Hf O O O Ti Mo O O O O O O Mo Mo O O O O O O O O O Mo O Mo O O Ti O O Mo O", "tags": "011110111000001011111011111000010110111000100010011000110110111011010101211221211111222112112222112221111222212121111222221121121111112211222222111111111111111111111111111111", "positions_angstrom": [[4.499, 5.243, 7.872], [1.81, 2.343, 9.587], [3.815, 3.396, 11.777], [6.806, 8.021, 13.539], [7.956, 6.174, 11.091], [5.368, 9.921, 7.702], [6.662, 1.331, 16.055], [9.004, 0.385, 9.874], [10.222, 6.193, 10.354], [0.792, 3.009, 8.522], [7.914, 2.068, 6.248], [8.447, 5.785, 8.381], [2.76, 0.124, 5.508], [0.438, 2.083, 5.738], [8.756, 6.612, 9.718], [2.792, 8.955, 5.094], [0.764, 6.18, 12.824], [8.58, 8.22, 9.482], [1.854, 7.143, 13.5], [5.868, 5.658, 13.711], [10.267, 8.978, 11.266], [0.823, 3.657, 5.353], [3.985, 8.121, 10.531], [6.015, 1.337, 9.648], [7.575, 9.529, 11.578], [7.866, 2.574, 10.905], [1.548, 1.617, 11.035], [3.788, 9.513, 7.895], [1.086, 4.467, 7.804], [6.609, 2.054, 5.243], [2.963, 7.455, 5.925], [4.633, 6.71, 9.994], [4.731, 3.863, 5.618], [5.271, 2.689, 11.682], [4.708, 5.142, 9.492], [4.02, 1.155, 5.089], [4.295, 5.481, 13.913], [2.396, 7.939, 10.95], [5.012, 8.677, 11.662], [8.201, 5.135, 6.924], [9.337, 1.757, 5.495], [6.716, 5.608, 6.355], [10.485, 1.768, 11.44], [8.079, 3.522, 6.952], [2.84, 0.066, 7.127], [6.01, 0.874, 8.118], [6.044, 4.17, 9.686], [5.057, 2.26, 5.775], [9.622, 5.495, 6.154], [9.256, 1.93, 10.375], [6.321, 2.731, 10.457], [3.342, 8.028, 7.402], [1.396, 0.926, 5.048], [5.08, 5.308, 6.343], [1.365, 9.076, 11.558], [7.103, 6.602, 14.198], [7.493, 1.018, 7.439], [3.991, 1.428, 15.744], [3.781, 4.17, 13.178], [1.676, 6.366, 5.942], [3.627, 4.368, 10.462], [6.3, 9.166, 12.533], [9.823, 2.956, 9.241], [4.261, 6.503, 5.544], [3.787, 9.355, 9.491], [8.552, 6.12, 13.613], [0.707, 5.04, 6.291], [8.843, 9.423, 10.567], [0.707, 1.94, 7.32], [2.612, 2.351, 11.978], [5.08, 1.998, 7.388], [5.841, 10.372, 13.541], [9.065, 4.731, 23.414], [5.48, 7.514, 20.754], [4.462, 1.988, 18.971], [3.814, 2.144, 24.519], [7.314, 2.145, 24.521], [8.769, 4.114, 17.543], [5.563, 6.093, 24.894], [9.073, 3.754, 19.629], [3.898, 9.209, 15.311], [8.996, 7.656, 21.07], [8.981, 5.071, 21.271], [7.332, 1.088, 20.813], [0.31, 8.867, 23.138], [9.066, 3.289, 24.943], [3.813, 8.867, 23.135], [0.208, 5.12, 19.444], [3.948, 5.282, 15.509], [3.818, 6.145, 22.935], [2.253, 0.421, 17.946], [7.352, 2.538, 19.276], [7.308, 8.866, 23.136], [9.058, 9.979, 23.421], [7.312, 6.147, 22.935], [9.059, 0.845, 24.893], [1.97, 10.312, 21.275], [0.288, 6.53, 20.81], [5.561, 9.983, 23.424], [7.318, 3.616, 23.127], [2.063, 3.286, 24.937], [1.804, 9.182, 19.439], [5.594, 4.993, 21.311], [1.89, 3.916, 19.434], [9.015, 10.238, 21.251], [0.314, 6.147, 22.934], [5.566, 4.733, 23.412], [5.562, 0.848, 24.9], [0.31, 7.39, 24.524], [0.132, 7.942, 19.328], [3.812, 7.391, 24.524], [6.771, 9.361, 16.006], [9.058, 8.535, 24.948], [7.526, 7.639, 19.006], [0.344, 1.257, 20.804], [2.688, 3.067, 17.497], [7.336, 6.496, 20.874], [0.312, 2.144, 24.517], [2.061, 6.091, 24.89], [3.816, 3.615, 23.125], [2.062, 0.844, 24.891], [0.31, 0.896, 22.934], [9.114, 10.272, 14.909], [5.65, 3.665, 19.644], [7.308, 7.391, 24.525], [0.114, 10.368, 19.396], [6.657, 6.277, 17.649], [2.061, 9.978, 23.419], [5.671, 8.955, 19.261], [3.84, 6.227, 20.85], [1.818, 5.513, 17.573], [5.552, 2.273, 21.125], [9.07, 2.29, 21.103], [2.251, 7.491, 20.594], [3.82, 0.896, 22.936], [2.062, 8.534, 24.946], [3.906, 0.939, 20.858], [6.08, 4.065, 17.395], [7.309, 0.897, 22.937], [0.314, 3.616, 23.123], [5.559, 8.538, 24.953], [2.066, 4.73, 23.412], [9.062, 6.093, 24.892], [5.564, 3.291, 24.938], [1.575, 8.708, 13.141], [9.092, 9.078, 19.63], [2.299, 8.706, 15.926], [7.741, 3.651, 15.09], [3.868, 4.783, 19.404], [1.661, 7.13, 15.131], [9.617, 4.061, 12.182], [0.258, 2.658, 19.263], [7.346, 10.166, 19.315], [2.458, 4.493, 16.349], [8.325, 10.432, 16.383], [8.844, 1.622, 17.006], [1.216, 9.959, 15.701], [9.108, 9.346, 17.548], [1.273, 4.139, 15.21], [3.82, 9.738, 19.683], [5.139, 7.368, 18.045], [7.198, 5.141, 19.366], [2.291, 2.286, 20.651], [2.398, 8.316, 17.646], [3.764, 1.132, 17.475], [7.185, 6.571, 15.8], [9.578, 5.711, 12.118], [3.403, 6.699, 13.306], [2.044, 5.023, 21.259], [5.51, 10.472, 15.34], [1.877, 0.034, 11.113], [4.945, 10.28, 17.515], [7.579, 3.089, 16.657], [5.668, 10.237, 21.269]]}, "structure_after_r2SCAN": {"cell_angstrom": [10.5, 10.5, 30.0], "elements": "O O Si O O O O O O Si Si O Si Si Si O O O Si O O O Si O O O Si Si O O Si O O O Si O Si O O Si O O O O O Si O Si O Si Si O O Si Si Si O O O O O Si O O O O Si Si O O O O Hf O O Hf Hf O O Hf O O O Hf O O O O O O O O O Hf O O O Hf Hf O O Hf O Hf O O Hf O Hf O Hf O O O Hf O Hf Hf O O O O O Hf Hf O Hf Hf Hf Hf O O O O O O Hf O O O O Hf O O O Ti Mo O O O O O O Mo Mo O O O O O O O O O Mo O Mo O O Ti O O Mo O", "tags": "011110111000001011111011111000010110111000100010011000110110111011010101211221211111222112112222112221111222212121111222221121121111112211222222111111111111111111111111111111", "positions_angstrom": [[4.499, 5.243, 7.872], [1.823, 2.381, 9.592], [3.833, 3.476, 11.788], [6.77, 8.187, 13.595], [7.969, 6.224, 11.088], [5.368, 9.921, 7.702], [6.59, 1.669, 16.044], [9.031, 0.422, 9.906], [10.226, 6.232, 10.363], [0.792, 3.009, 8.522], [7.914, 2.068, 6.248], [8.447, 5.785, 8.381], [2.76, 0.124, 5.508], [0.438, 2.083, 5.738], [8.76, 6.637, 9.717], [2.792, 8.955, 5.094], [0.765, 6.352, 12.896], [8.602, 8.258, 9.502], [1.883, 7.298, 13.562], [5.875, 5.803, 13.822], [10.278, 9.027, 11.31], [0.823, 3.657, 5.353], [3.997, 8.172, 10.556], [6.027, 1.374, 9.64], [7.581, 9.597, 11.599], [7.872, 2.619, 10.909], [1.56, 1.697, 11.056], [3.788, 9.513, 7.895], [1.086, 4.467, 7.804], [6.609, 2.054, 5.243], [2.963, 7.455, 5.925], [4.638, 6.759, 10.005], [4.731, 3.863, 5.618], [5.271, 2.736, 11.675], [4.715, 5.187, 9.493], [4.02, 1.155, 5.089], [4.299, 5.599, 13.945], [2.407, 8.012, 10.991], [5.017, 8.77, 11.673], [8.201, 5.135, 6.924], [9.337, 1.757, 5.495], [6.716, 5.608, 6.355], [10.498, 1.856, 11.462], [8.079, 3.522, 6.952], [2.84, 0.066, 7.127], [6.01, 0.874, 8.118], [6.052, 4.214, 9.687], [5.057, 2.26, 5.775], [9.622, 5.495, 6.154], [9.265, 1.971, 10.395], [6.326, 2.771, 10.452], [3.342, 8.028, 7.402], [1.396, 0.926, 5.048], [5.08, 5.308, 6.343], [1.381, 9.162, 11.58], [7.118, 6.77, 14.23], [7.493, 1.018, 7.439], [3.904, 1.795, 15.767], [3.844, 4.29, 13.167], [1.676, 6.366, 5.942], [3.631, 4.424, 10.462], [6.283, 9.305, 12.557], [9.824, 2.969, 9.235], [4.261, 6.503, 5.544], [3.775, 9.38, 9.49], [8.536, 6.268, 13.592], [0.707, 5.04, 6.291], [8.853, 9.46, 10.594], [0.707, 1.94, 7.32], [2.611, 2.45, 12.003], [5.08, 1.998, 7.388], [5.821, 10.545, 13.532], [8.96, 5.196, 23.471], [5.36, 7.925, 20.705], [4.386, 2.382, 18.977], [3.708, 2.61, 24.576], [7.208, 2.61, 24.578], [8.657, 4.566, 17.609], [5.457, 6.559, 24.951], [8.962, 4.186, 19.708], [3.88, 9.518, 15.354], [8.899, 8.1, 21.134], [8.867, 5.52, 21.335], [7.218, 1.507, 20.865], [0.204, 9.333, 23.195], [8.961, 3.754, 25.0], [3.708, 9.332, 23.192], [0.09, 5.562, 19.511], [3.889, 5.409, 15.525], [3.712, 6.61, 22.992], [2.181, 0.76, 17.943], [7.249, 2.954, 19.341], [7.202, 9.331, 23.193], [8.952, 10.445, 23.478], [7.206, 6.612, 22.992], [8.953, 1.31, 24.95], [1.887, 10.749, 21.314], [0.198, 6.971, 20.868], [5.456, 10.449, 23.481], [7.212, 4.082, 23.184], [1.957, 3.752, 24.994], [1.725, 9.608, 19.469], [5.488, 5.437, 21.367], [1.776, 4.355, 19.466], [8.91, 10.678, 21.3], [0.208, 6.613, 22.991], [5.46, 5.198, 23.469], [5.457, 1.314, 24.957], [0.205, 7.856, 24.581], [0.048, 8.375, 19.388], [3.706, 7.856, 24.581], [6.751, 9.702, 16.023], [8.952, 9.0, 25.005], [7.494, 8.04, 19.048], [0.254, 1.694, 20.85], [2.568, 3.405, 17.544], [7.235, 6.936, 20.926], [0.206, 2.609, 24.574], [1.956, 6.557, 24.947], [3.71, 4.081, 23.182], [1.956, 1.31, 24.948], [0.204, 1.362, 22.991], [9.088, 10.733, 14.98], [5.535, 4.088, 19.682], [7.203, 7.856, 24.582], [0.032, 10.798, 19.452], [6.702, 6.653, 17.67], [1.956, 10.444, 23.476], [5.577, 9.345, 19.197], [3.737, 6.644, 20.908], [1.712, 5.845, 17.623], [5.43, 2.718, 21.163], [8.969, 2.724, 21.163], [2.16, 7.927, 20.649], [3.714, 1.362, 22.993], [1.956, 8.999, 25.003], [3.816, 1.357, 20.9], [6.006, 4.452, 17.44], [7.204, 1.362, 22.994], [0.208, 4.082, 23.18], [5.453, 9.003, 25.01], [1.96, 5.196, 23.469], [8.956, 6.559, 24.949], [5.459, 3.756, 24.996], [1.616, 8.856, 13.173], [9.002, 9.499, 19.684], [2.305, 8.959, 15.981], [7.702, 3.988, 15.161], [3.762, 5.201, 19.455], [1.741, 7.329, 15.202], [9.671, 4.166, 12.255], [0.148, 3.099, 19.319], [7.228, 10.573, 19.368], [2.331, 4.81, 16.383], [8.25, 10.836, 16.425], [8.733, 2.027, 17.121], [1.174, 10.154, 15.699], [9.032, 9.771, 17.61], [1.139, 4.439, 15.258], [3.754, 10.149, 19.713], [5.174, 7.766, 17.95], [7.093, 5.552, 19.44], [2.201, 2.714, 20.674], [2.362, 8.644, 17.722], [3.69, 1.504, 17.488], [7.278, 6.833, 15.825], [9.611, 5.817, 12.15], [3.416, 6.821, 13.332], [1.934, 5.46, 21.306], [5.477, 10.786, 15.337], [1.883, 0.115, 11.117], [4.888, 10.654, 17.518], [7.514, 3.469, 16.736], [5.56, 10.694, 21.35]]}, "run_times": ["melt and quench of 2 cells with the learned potential PET-MAD, 64 runs (174 atoms): 2,381 to 6,620 s each on 4 vCPUs (AMD EPYC, Intel Xeon).", "r²SCAN relaxation, 127 runs (174 atoms): 99 to 1,526 s each on 16 vCPUs (AMD EPYC, Intel Xeon).", "HSE06 single point, 4 runs (174 atoms): 614 to 946 s each on 16 vCPUs (AMD EPYC, Intel Xeon)."]}